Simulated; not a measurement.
{"material": "Sn(100) on Ni₂Si(101) (Co₂Si structure)", "family": "metal films on silicides and a germanide", "design": {"metal": "Sn(100)", "substrate": "Ni2Si(101)"}, "interface": "Sn(100) on Ni₂Si(101) (Co₂Si structure)", "metal_structure": "β-tin", "model": "A clean film on a clean face, at 0 K. It is strained to a common cell with at least six of its atoms to a layer, and never to a smaller one or a multiple of that, even where the two lattices match, so it usually meets the face at many different sites. The work of adhesion is the work to part them, or twice the metal's surface energy if that is less. The contact angle follows from it by the Young–Dupré equation.", "method": "r²SCAN+rVV10 with PAW at 450 eV, in the DFT code. The learned potential PET-MAD searched for the face's reconstruction and the film's placing, and DFT relaxed the lowest that it found, with the ceramic's lower half held and the film's outer layers rigid. There is no dipole correction. Each material's crystal and surface energy, and an insulator's band edges, were calculated once beforehand, and aren't among this design's timed runs.", "check_against_measurements": {"summary": "No measurement of wetting was found for these crystals, so the values are unchecked. On insulating oxides and halides, the same method's changes were 0.73 J/m² off, against 0.84 for predicting none.", "properties": {}}, "caution": "Some of these results are doubtful; see the notes after them.", "work_of_adhesion_J_per_m2": 1.19, "work_to_part_J_per_m2": 2.04, "work_to_part_before_sides_relax_J_per_m2": 2.46, "work_to_part_by_PET_MAD_J_per_m2": 1.68, "given_back_as_sides_relax_J_per_m2": {"film": 0.24, "ceramic": 0.17}, "contact_angle_degrees": 0, "metal_surface_energy_J_per_m2": 0.59, "ceramic_surface_energy_mean_of_both_faces_J_per_m2": 2.36, "first_layer_above_highest_ceramic_atom_angstrom": 1.93, "first_layer_to_nearest_ceramic_atom": {"Sn–Si": {"least_angstrom": 2.66, "mean_angstrom": 3.02, "film_atoms": 14, "film_atoms_near_the_least": 5, "near_means_within_angstrom": 0.35}, "Sn–Ni": {"least_angstrom": 2.53, "mean_angstrom": 2.72, "film_atoms": 14, "film_atoms_near_the_least": 13, "near_means_within_angstrom": 0.35}}, "in_the_top_angstrom_of_a_cell_of_the_bare_face": "2 Si and 3 Ni", "area_angstrom2": 126.3, "film_principal_strains": [0.023, -0.0475], "angle_as_laid_between_film_shortest_in_plane_bond_and_face_shortest_repeat_degrees": 24.8, "k_mesh": [3, 2, 1], "crystals": ["Ni₂Si is indexed in Pnma, with a = 4.908 Å, b = 3.693 Å, c = 6.997 Å, as DFT relaxed it. It started from the Crystallography Open Database's entry 2310985, which PET-MAD relaxed first."], "structure_relaxed_by_PET_MAD": {"cell_angstrom": [[-8.547, 0.0, 0.0], [0.0, -14.773, 0.0], [0.0, 0.0, 33.128]], "elements": ["Si", "Si", "Si", "Si", "Ni", "Ni", "Ni", "Ni", "Ni", "Ni", "Ni", "Ni", "Ni", "Ni", "Ni", "Ni", "Si", "Si", "Si", "Si", "Ni", "Ni", "Ni", "Ni", "Ni", "Ni", "Ni", "Ni", "Si", "Si", "Si", "Si", "Ni", "Ni", "Ni", "Ni", "Ni", "Ni", "Ni", "Ni", "Ni", "Ni", "Ni", "Ni", "Si", "Si", "Si", "Si", "Si", "Si", "Si", "Si", "Ni", "Ni", "Ni", "Ni", "Ni", "Ni", "Ni", "Ni", "Ni", "Ni", "Ni", "Ni", "Si", "Si", "Si", "Si", "Ni", "Ni", "Ni", "Ni", "Ni", "Ni", "Ni", "Ni", "Si", "Si", "Si", "Si", "Ni", "Ni", "Ni", "Ni", "Ni", "Ni", "Ni", "Ni", "Ni", "Ni", "Ni", "Ni", "Si", "Si", "Si", "Si", "Si", "Si", "Si", "Si", "Ni", "Ni", "Ni", "Ni", "Ni", "Ni", "Ni", "Ni", "Ni", "Ni", "Ni", "Ni", "Si", "Si", "Si", "Si", "Ni", "Ni", "Ni", "Ni", "Ni", "Ni", "Ni", "Ni", "Si", "Si", "Si", "Si", "Ni", "Ni", "Ni", "Ni", "Ni", "Ni", "Ni", "Ni", "Ni", "Ni", "Ni", "Ni", "Si", "Si", "Si", "Si", "Sn", "Sn", "Sn", "Sn", "Sn", "Sn", "Sn", "Sn", "Sn", "Sn", "Sn", "Sn", "Sn", "Sn", "Sn", "Sn", "Sn", "Sn", "Sn", "Sn", "Sn", "Sn", "Sn", "Sn", "Sn", "Sn", "Sn", "Sn", "Sn", "Sn", "Sn", "Sn", "Sn", "Sn", "Sn", "Sn", "Sn", "Sn", "Sn", "Sn", "Sn", "Sn", "Sn", "Sn", "Sn", "Sn", "Sn", "Sn", "Sn", "Sn", "Sn", "Sn", "Sn", "Sn", "Sn", "Sn"], "positions_angstrom": [[-4.565, -10.158, 5.5], [-4.565, -6.465, 5.5], [-4.565, -2.772, 5.5], [-4.565, -13.852, 5.5], [-2.954, -8.312, 5.728], [-2.954, -4.619, 5.728], [-2.954, -0.926, 5.728], [-2.954, -12.005, 5.728], [-6.806, -10.158, 6.047], [-6.806, -6.465, 6.047], [-6.806, -2.772, 6.047], [-6.806, -13.851, 6.047], [-0.358, -8.312, 5.968], [-0.358, -4.619, 5.968], [-0.358, -0.926, 5.968], [-0.358, -12.005, 5.968], [-1.615, -10.159, 5.98], [-1.615, -6.465, 5.98], [-1.615, -2.772, 5.98], [-1.615, -13.852, 5.98], [-5.164, -8.312, 6.659], [-5.164, -4.618, 6.659], [-5.164, -0.925, 6.659], [-5.164, -12.005, 6.659], [-3.466, -10.158, 7.516], [-3.466, -6.464, 7.516], [-3.466, -2.771, 7.516], [-3.466, -13.851, 7.516], [-7.253, -8.311, 7.457], [-7.253, -4.617, 7.457], [-7.253, -0.924, 7.457], [-7.253, -12.004, 7.457], [-0.068, -10.157, 7.761], [-0.068, -6.464, 7.761], [-0.068, -2.771, 7.761], [-0.068, -13.851, 7.761], [-1.872, -8.31, 7.993], [-1.872, -4.617, 7.993], [-1.872, -0.924, 7.993], [-1.872, -12.003, 7.993], [-5.942, -10.157, 8.396], [-5.942, -6.464, 8.396], [-5.942, -2.771, 8.396], [-5.942, -13.85, 8.396], [-4.159, -8.31, 8.668], [-4.159, -4.617, 8.668], [-4.159, -0.924, 8.668], [-4.159, -12.004, 8.668], [-1.65, -10.157, 9.381], [-1.65, -6.463, 9.381], [-1.65, -2.77, 9.381], [-1.65, -13.85, 9.381], [-8.43, -8.31, 9.55], [-8.43, -4.617, 9.55], [-8.43, -0.924, 9.55], [-8.43, -12.003, 9.55], [-3.958, -10.157, 10.061], [-3.958, -6.463, 10.061], [-3.958, -2.77, 10.061], [-3.958, -13.85, 10.061], [-5.89, -8.31, 10.109], [-5.89, -4.617, 10.109], [-5.89, -0.924, 10.109], [-5.89, -12.003, 10.109], [-7.248, -10.156, 10.306], [-7.248, -6.463, 10.306], [-7.248, -2.77, 10.306], [-7.248, -13.85, 10.306], [-2.325, -8.31, 10.574], [-2.325, -4.616, 10.574], [-2.325, -0.923, 10.574], [-2.325, -12.003, 10.574], [-0.703, -10.161, 11.468], [-0.704, -6.449, 11.471], [-0.71, -2.77, 11.478], [-0.71, -13.861, 11.47], [-4.291, -8.303, 11.778], [-4.292, -4.607, 11.787], [-4.297, -0.931, 11.779], [-4.289, -12.018, 11.783], [-5.646, -10.164, 11.969], [-5.65, -6.444, 11.957], [-5.657, -2.771, 11.965], [-5.659, -13.864, 11.954], [-7.598, -8.302, 11.947], [-7.593, -4.608, 11.969], [-7.592, -0.926, 11.967], [-7.594, -12.014, 11.953], [-3.063, -10.158, 12.388], [-3.066, -6.455, 12.419], [-3.085, -2.769, 12.454], [-3.084, -13.874, 12.445], [-1.348, -8.297, 12.688], [-1.372, -4.612, 12.71], [-1.366, -0.924, 12.71], [-1.351, -12.022, 12.694], [-7.52, -10.16, 13.294], [-7.494, -6.461, 13.322], [-7.481, -2.768, 13.341], [-7.497, -13.841, 13.326], [-5.732, -8.286, 13.652], [-5.691, -4.606, 13.729], [-5.676, -0.931, 13.716], [-5.709, -12.041, 13.683], [-1.247, -10.158, 14.072], [-1.243, -6.458, 14.138], [-1.241, -2.773, 14.129], [-1.265, -13.852, 14.156], [-3.119, -8.306, 14.158], [-3.142, -4.622, 14.221], [-3.095, -0.932, 14.247], [-3.127, -12.017, 14.16], [-4.427, -10.16, 14.37], [-4.424, -6.463, 14.46], [-4.402, -2.762, 14.55], [-4.375, -13.87, 14.57], [-8.141, -8.313, 14.512], [-8.124, -4.616, 14.526], [-8.12, -0.91, 14.498], [-8.141, -11.999, 14.522], [-6.483, -10.156, 15.311], [-6.498, -6.487, 15.392], [-6.494, -2.774, 15.412], [-6.468, -13.868, 15.366], [-1.503, -8.306, 15.791], [-1.491, -4.616, 15.788], [-1.436, -0.904, 15.828], [-1.532, -12.012, 15.791], [-2.818, -10.156, 16.052], [-2.83, -6.471, 16.169], [-2.783, -2.748, 16.213], [-2.817, -13.892, 16.317], [-4.852, -8.331, 15.982], [-4.791, -4.551, 16.231], [-4.817, -0.968, 16.141], [-4.795, -11.975, 16.04], [-0.196, -10.17, 16.396], [-0.229, -6.469, 16.571], [-0.194, -2.748, 16.444], [-0.156, -13.763, 16.452], [-7.149, -8.352, 16.562], [-7.088, -4.665, 16.535], [-7.154, -0.912, 16.557], [-7.051, -11.998, 16.529], [-14.346, -2.758, 18.164], [-8.555, -4.731, 18.758], [-10.514, -7.178, 18.593], [-7.481, -10.643, 18.825], [-13.278, -9.965, 17.889], [-10.046, -13.186, 18.651], [-11.908, -0.964, 18.326], [-9.089, -1.737, 18.799], [-11.609, -4.208, 18.382], [-13.491, -6.589, 17.854], [-10.382, -10.164, 18.538], [-7.439, -7.546, 19.155], [-13.076, -12.962, 18.357], [-15.753, -14.108, 18.772], [-7.011, 0.133, 21.781], [-9.465, -1.991, 21.795], [-11.894, -4.051, 21.59], [-8.309, -8.416, 21.883], [-14.226, -6.16, 21.74], [-10.692, -10.399, 21.685], [-13.047, -12.531, 21.597], [-14.638, -2.756, 21.678], [-8.434, -4.86, 21.781], [-10.928, -6.918, 21.669], [-7.246, -11.259, 21.741], [-13.403, -9.082, 21.723], [-9.771, -13.316, 21.714], [-12.214, -0.686, 21.619], [-15.04, -3.115, 24.695], [-8.936, -5.226, 24.695], [-11.377, -7.336, 24.695], [-7.715, -11.557, 24.695], [-13.819, -9.446, 24.695], [-10.156, -13.667, 24.695], [-12.598, -1.005, 24.695], [-8.936, -1.532, 24.695], [-11.378, -3.643, 24.695], [-13.819, -5.753, 24.695], [-10.157, -9.974, 24.695], [-7.715, -7.864, 24.695], [-12.598, -12.084, 24.695], [-15.04, -14.195, 24.695], [-7.104, 0.05, 27.628], [-9.546, -2.06, 27.628], [-11.988, -4.17, 27.628], [-8.325, -8.391, 27.628], [-14.43, -6.281, 27.628], [-10.767, -10.502, 27.628], [-13.209, -12.612, 27.628], [-14.43, -2.588, 27.628], [-8.325, -4.698, 27.628], [-10.767, -6.808, 27.628], [-7.104, -11.029, 27.628], [-13.209, -8.919, 27.628], [-9.546, -13.14, 27.628], [-11.988, -0.477, 27.628]]}, "structure_relaxed_by_DFT": {"cell_angstrom": [[-8.547, 0.0, 0.0], [0.0, -14.773, 0.0], [0.0, 0.0, 33.128]], "elements": ["Si", "Si", "Si", "Si", "Ni", "Ni", "Ni", "Ni", "Ni", "Ni", "Ni", "Ni", "Ni", "Ni", "Ni", "Ni", "Si", "Si", "Si", "Si", "Ni", "Ni", "Ni", "Ni", "Ni", "Ni", "Ni", "Ni", "Si", "Si", "Si", "Si", "Ni", "Ni", "Ni", "Ni", "Ni", "Ni", "Ni", "Ni", "Ni", "Ni", "Ni", "Ni", "Si", "Si", "Si", "Si", "Si", "Si", "Si", "Si", "Ni", "Ni", "Ni", "Ni", "Ni", "Ni", "Ni", "Ni", "Ni", "Ni", "Ni", "Ni", "Si", "Si", "Si", "Si", "Ni", "Ni", "Ni", "Ni", "Ni", "Ni", "Ni", "Ni", "Si", "Si", "Si", "Si", "Ni", "Ni", "Ni", "Ni", "Ni", "Ni", "Ni", "Ni", "Ni", "Ni", "Ni", "Ni", "Si", "Si", "Si", "Si", "Si", "Si", "Si", "Si", "Ni", "Ni", "Ni", "Ni", "Ni", "Ni", "Ni", "Ni", "Ni", "Ni", "Ni", "Ni", "Si", "Si", "Si", "Si", "Ni", "Ni", "Ni", "Ni", "Ni", "Ni", "Ni", "Ni", "Si", "Si", "Si", "Si", "Ni", "Ni", "Ni", "Ni", "Ni", "Ni", "Ni", "Ni", "Ni", "Ni", "Ni", "Ni", "Si", "Si", "Si", "Si", "Sn", "Sn", "Sn", "Sn", "Sn", "Sn", "Sn", "Sn", "Sn", "Sn", "Sn", "Sn", "Sn", "Sn", "Sn", "Sn", "Sn", "Sn", "Sn", "Sn", "Sn", "Sn", "Sn", "Sn", "Sn", "Sn", "Sn", "Sn", "Sn", "Sn", "Sn", "Sn", "Sn", "Sn", "Sn", "Sn", "Sn", "Sn", "Sn", "Sn", "Sn", "Sn", "Sn", "Sn", "Sn", "Sn", "Sn", "Sn", "Sn", "Sn", "Sn", "Sn", "Sn", "Sn", "Sn", "Sn"], "positions_angstrom": [[-4.565, -10.158, 5.5], [-4.565, -6.465, 5.5], [-4.565, -2.772, 5.5], [-4.565, -13.852, 5.5], [-2.954, -8.312, 5.728], [-2.954, -4.619, 5.728], [-2.954, -0.926, 5.728], [-2.954, -12.005, 5.728], [-6.806, -10.158, 6.047], [-6.806, -6.465, 6.047], [-6.806, -2.772, 6.047], [-6.806, -13.851, 6.047], [-0.358, -8.312, 5.968], [-0.358, -4.619, 5.968], [-0.358, -0.926, 5.968], [-0.358, -12.005, 5.968], [-1.615, -10.159, 5.98], [-1.615, -6.465, 5.98], [-1.615, -2.772, 5.98], [-1.615, -13.852, 5.98], [-5.164, -8.312, 6.659], [-5.164, -4.618, 6.659], [-5.164, -0.925, 6.659], [-5.164, -12.005, 6.659], [-3.466, -10.158, 7.516], [-3.466, -6.464, 7.516], [-3.466, -2.771, 7.516], [-3.466, -13.851, 7.516], [-7.253, -8.311, 7.457], [-7.253, -4.617, 7.457], [-7.253, -0.924, 7.457], [-7.253, -12.004, 7.457], [-0.068, -10.157, 7.761], [-0.068, -6.464, 7.761], [-0.068, -2.771, 7.761], [-0.068, -13.851, 7.761], [-1.872, -8.31, 7.993], [-1.872, -4.617, 7.993], [-1.872, -0.924, 7.993], [-1.872, -12.003, 7.993], [-5.942, -10.157, 8.396], [-5.942, -6.464, 8.396], [-5.942, -2.771, 8.396], [-5.942, -13.85, 8.396], [-4.159, -8.31, 8.668], [-4.159, -4.617, 8.668], [-4.159, -0.924, 8.668], [-4.159, -12.004, 8.668], [-1.65, -10.157, 9.381], [-1.65, -6.463, 9.381], [-1.65, -2.77, 9.381], [-1.65, -13.85, 9.381], [-8.43, -8.31, 9.55], [-8.43, -4.617, 9.55], [-8.43, -0.924, 9.55], [-8.43, -12.003, 9.55], [-3.958, -10.157, 10.061], [-3.958, -6.463, 10.061], [-3.958, -2.77, 10.061], [-3.958, -13.85, 10.061], [-5.89, -8.31, 10.109], [-5.89, -4.617, 10.109], [-5.89, -0.924, 10.109], [-5.89, -12.003, 10.109], [-7.248, -10.156, 10.306], [-7.248, -6.463, 10.306], [-7.248, -2.77, 10.306], [-7.248, -13.85, 10.306], [-2.325, -8.31, 10.574], [-2.325, -4.616, 10.574], [-2.325, -0.923, 10.574], [-2.325, -12.003, 10.574], [-0.701, -10.159, 11.456], [-0.706, -6.452, 11.464], [-0.714, -2.771, 11.467], [-0.712, -13.864, 11.464], [-4.295, -8.302, 11.733], [-4.3, -4.608, 11.737], [-4.306, -0.933, 11.731], [-4.296, -12.018, 11.743], [-5.648, -10.159, 11.944], [-5.658, -6.444, 11.942], [-5.667, -2.773, 11.951], [-5.665, -13.868, 11.948], [-7.607, -8.301, 11.974], [-7.605, -4.606, 11.995], [-7.603, -0.934, 11.991], [-7.605, -12.015, 11.976], [-3.097, -10.156, 12.42], [-3.106, -6.454, 12.45], [-3.126, -2.769, 12.487], [-3.122, -13.876, 12.471], [-1.364, -8.301, 12.659], [-1.381, -4.611, 12.675], [-1.376, -0.929, 12.678], [-1.366, -12.019, 12.66], [-7.444, -10.162, 13.327], [-7.422, -6.459, 13.361], [-7.408, -2.77, 13.393], [-7.444, -13.849, 13.351], [-5.664, -8.288, 13.632], [-5.623, -4.607, 13.704], [-5.617, -0.939, 13.701], [-5.654, -12.025, 13.659], [-1.184, -10.157, 14.026], [-1.177, -6.456, 14.072], [-1.189, -2.779, 14.077], [-1.211, -13.853, 14.094], [-3.081, -8.31, 14.163], [-3.089, -4.626, 14.217], [-3.054, -0.93, 14.238], [-3.085, -12.01, 14.164], [-4.399, -10.159, 14.442], [-4.384, -6.465, 14.518], [-4.36, -2.775, 14.583], [-4.348, -13.862, 14.579], [-8.09, -8.314, 14.516], [-8.073, -4.617, 14.54], [-8.08, -0.913, 14.521], [-8.103, -12.005, 14.519], [-6.461, -10.15, 15.349], [-6.45, -6.488, 15.412], [-6.429, -2.783, 15.456], [-6.434, -13.862, 15.369], [-1.451, -8.32, 15.764], [-1.453, -4.612, 15.78], [-1.421, -0.899, 15.805], [-1.498, -12.022, 15.765], [-2.758, -10.158, 16.048], [-2.755, -6.489, 16.128], [-2.739, -2.76, 16.202], [-2.793, -13.892, 16.291], [-4.827, -8.347, 15.99], [-4.736, -4.62, 16.224], [-4.75, -0.964, 16.119], [-4.77, -11.975, 16.029], [-0.181, -10.184, 16.361], [-0.214, -6.452, 16.506], [-0.176, -2.725, 16.379], [-0.147, -13.783, 16.401], [-7.114, -8.338, 16.585], [-7.041, -4.675, 16.557], [-7.068, -0.907, 16.576], [-7.016, -12.001, 16.543], [-14.36, -2.817, 18.221], [-8.569, -4.693, 18.741], [-10.466, -7.186, 18.595], [-7.423, -10.582, 18.815], [-13.189, -9.971, 17.925], [-10.03, -13.207, 18.612], [-11.946, -0.991, 18.365], [-9.112, -1.708, 18.745], [-11.628, -4.185, 18.42], [-13.371, -6.653, 17.913], [-10.304, -10.177, 18.553], [-7.423, -7.521, 19.177], [-13.034, -12.958, 18.354], [-15.727, -14.077, 18.767], [-7.02, 0.11, 21.701], [-9.493, -2.0, 21.724], [-11.937, -4.039, 21.517], [-8.366, -8.476, 21.826], [-14.199, -6.175, 21.665], [-10.744, -10.403, 21.58], [-13.052, -12.535, 21.494], [-14.631, -2.716, 21.644], [-8.348, -4.804, 21.717], [-10.882, -6.851, 21.626], [-7.185, -11.238, 21.684], [-13.389, -9.046, 21.611], [-9.727, -13.285, 21.648], [-12.201, -0.65, 21.489], [-15.051, -3.113, 24.62], [-8.947, -5.224, 24.62], [-11.388, -7.334, 24.62], [-7.726, -11.555, 24.62], [-13.83, -9.445, 24.62], [-10.168, -13.666, 24.62], [-12.61, -1.003, 24.62], [-8.947, -1.531, 24.62], [-11.389, -3.641, 24.62], [-13.83, -5.751, 24.62], [-10.168, -9.972, 24.62], [-7.726, -7.862, 24.62], [-12.61, -12.083, 24.62], [-15.051, -14.193, 24.62], [-7.115, 0.052, 27.554], [-9.557, -2.058, 27.554], [-11.999, -4.169, 27.554], [-8.336, -8.389, 27.554], [-14.441, -6.279, 27.554], [-10.778, -10.5, 27.554], [-13.22, -12.61, 27.554], [-14.441, -2.586, 27.554], [-8.336, -4.696, 27.554], [-10.778, -6.807, 27.554], [-7.115, -11.027, 27.554], [-13.22, -8.917, 27.554], [-9.557, -13.138, 27.554], [-11.999, -0.475, 27.554]]}, "work_of_adhesion_is_capped": "The calculated work to part is larger than the metal's own work of cohesion, so the work of adhesion is the latter. The work to part is the interface's, and a margin of under about 0.1 J/m² doesn't settle which would break first.", "notes_on_the_results": {"warnings": ["The first layer's atoms have moved sideways against one another by 0.7 Å in rms, so that layer has turned or rearranged under the rest of the film, and the results are for that structure. In PET-MAD this placing takes 1.68 J/m² to part, against a median of 1.66 for all 16."]}, "run_times": ["search of a film's placings with PET-MAD (200 atoms): 171 s on 16 vCPUs (AMD EPYC).", "r²SCAN+rVV10 relaxation of a slab (200 atoms): 317 s on 60 vCPUs (AMD EPYC).", "r²SCAN+rVV10 relaxation of a slab, 5 runs (56 to 144 atoms): 56 to 1,381 s each on 16 vCPUs (AMD EPYC, Intel Xeon)."]}